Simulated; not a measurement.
{"formula": "Zn4Se3S", "space_group": "P-43m", "property": "point defect", "of": {"defect": "Se vacancy"}, "method": {"name": "r²SCAN supercell at one k-point, searched from several starting structures in PBEsol, corrected for its size, and set against HSE06's band edges, with the energies of the states that are stable or nearly so from a larger supercell of 96 atoms", "program": "VASP 6.6.1, with our DFT code for the band edges and the permittivity, and pydefect 0.10.1 for the correction", "known_error": "Seven anion vacancies' levels were 0.6 eV from measured ones on average; formation energies were 0.5 eV off for Schottky and Frenkel pairs, nearly all in halides, and a like calculation of neutral oxygen vacancies was 0.8 eV off; those tests had no larger supercell."}, "notes": ["The remaining notes are on the crystal's structure and ground state.", "The gap in r²SCAN is typically 20 to 30% too narrow, by our tests."], "caution": "Some of these results are doubtful; see the notes after them.", "structure": {"cell": {"a": 5.597}, "sites": [["Zn", "4e", 0.2436, 0.2436, 0.2436], ["Se", "3c", 0, 0.5, 0.5], ["S", "1a", 0, 0, 0]], "relaxed_in": "r²SCAN", "starting_structure": "an ordered model of a disordered alloy, made by putting other elements into a structure from the Materials Project or the Crystallography Open Database and relaxing it with the learned potential PET-OMat"}, "values": {"host_band_gap_eV": 2.58, "stable_charges": [2, 0, -2], "further_charges_may_be_stable": true, "transition_levels": [{"charges": "+2/0", "above_valence_band_eV": 1.4, "below_conduction_band_eV": 1.18}, {"charges": "0/-2", "above_valence_band_eV": 2.31, "below_conduction_band_eV": 0.28}], "formation_energy_with_fermi_level_at_valence_band_top_eV": {"+2": -0.56, "0": 2.25, "-1": 4.61, "-2": 6.86}, "formation_energy_with_fermi_level_in_mid_gap_eV": 2.03, "growth_for_these_energies": {"favours_the_defect": "most", "chemical_potentials_from_elements_at_0_K_eV": {"Se": -1.7}, "in_equilibrium_with": ["the phases into which the crystal would decompose, in its place", "elemental Zn", "solid ZnS from the Materials Project"]}, "opposite_growth": {"chemical_potentials_from_elements_at_0_K_eV": {"Se": 0.0}, "in_equilibrium_with": ["the phases into which the crystal would decompose, in its place", "elemental Se"], "adds_to_formation_energy_eV": 1.7}}, "ground_state": {"method": "r²SCAN", "program": "our DFT code", "energy_above_hull_meV_per_atom": 7, "magnetic_order": "none"}, "notes_on_the_results": {"notes": ["Charges from +2 to −4 were calculated, in a supercell of 48 atoms whose images lie 9.7 Å apart. There, at one mean-value k-point, away from Γ, VASP relaxed 19 defect structures with PBEsol, and then, with r²SCAN, the best at each charge that the defect held. A relaxation stops, often at its first step in the second functional, once it is predicted to gain under 4 meV more in the first or 8 meV in the second, and that gain is counted. One that runs out of steps may have up to 50 meV left. The size correction (after Kumagai and Oba) uses a static permittivity of 9.3.", "Aligned by the mean electrostatic potential, HSE06's valence-band top lies 0.36 eV below r²SCAN's, and its conduction-band bottom 0.21 eV above r²SCAN's, whose gap is 2.01 eV with the supercell's settings. Unless it is said below, a deep level stays put while those edges move, so its depth changes by that edge's shift.", "With r²SCAN, VASP also relaxed the states that are stable or nearly so in a larger supercell, of 96 atoms whose images lie 13.7 Å apart, and corrected them likewise. That changed their energies by +0.01 eV at +2, −0.05 eV at +1, −0.07 eV at +1 with the electron trapped, −0.06 eV at 0, −0.07 eV at −1 and −0.01 eV at −2. The results include those changes, while the structures, the relaxation that follows a capture and any other state's energy are the first cell's. Counting from the valence-band top, the first cell alone gave (+2/0) at 1.44 eV; (0/−2) at 2.28 eV.", "The level (+2/0) takes more than one electron at once (negative U), and there the charge +1 lies 0.36 eV higher with its electron self-trapped (and its self-interaction taken out). The level (0/−2) takes more than one electron at once, but there the charge −1 lies 0.06 eV higher, so near that a negative U isn't shown.", "At a charge of +2, its 4 nearest Zn (at first 2.45 Å away) move about 0.55 Å outwards. At a charge of 0, its 4 nearest Zn (at first 2.45 Å away) move by up to 0.4 Å outwards and 0.7 Å inwards. At a charge of −2, its 4 nearest Zn (at first 2.45 Å away) move about 0.5 Å inwards.", "These energies put the crystal 7 meV per atom above its competing phases of other formulas, which is within the functional's error, so it is taken as level with them, which narrows the chemical potentials' range or fixes them.", "The following capture's numbers are only for information, and aren't settled, since one of its two states is never stable. At a charge of +1 the defect can capture a hole from the valence-band top, which frees 1.77 eV. The atoms then move, by 7.6 amu^½ Å in mass-weighted distance, and give 1.11 eV to phonons, so the emission peaks at 0.66 eV. Of that relaxation, 0.13 eV is the correction for the cell's size, mostly for the ions' polarisation beyond it. The motion and its forces are only those within the cell. By the forces that set off that motion, the phonons' mean energy is 16 meV, and so the Huang–Rhys factor is 71. That makes the band 0.31 eV wide at half its height in the cold, and 0.57 eV at 300 K. The two states' parabolas cross 0.10 eV up, which is the classical barrier to capture without light. Any error in HSE06's gap passes into these energies. This capture is at the level (+2/+1), 1.77 eV above the valence-band top and 0.82 eV below the conduction-band bottom. That isn't among the levels above, since the state at a charge of +1 misses being stable by 0.36 eV where it comes nearest. In that state the electron traps itself. 37% of its orbital is on one Zn, with 18% in all on two Se and 7% on one S nearby. The Zn's bond to S, of 2.27 Å, lengthens by 0.17 Å, and its 2 bonds to Se, of 2.37 Å, lengthen by 0.15 Å. The Zn moves 0.82 Å relative to those neighbours.", "That near the conduction-band bottom, and at so high a charge, (0/−2) may not lie in the gap at all, given the error of the correction for the cell's size.", "With the Fermi level at the valence-band top, the formation energy is 1.21 eV at a charge of +1, 10.70 eV at −3 and 14.38 eV at −4. By these runs those charges are never stable, and in a larger cell the defect may not keep −3 and −4.", "With the Fermi level less than 0.28 eV above the valence-band top its energy is below zero, so it would form until it had pushed the Fermi level back.", "HSE06 often makes so wide a gap too narrow, by a few tenths of an eV or, in the widest, by over 2 eV, so levels may lie further from one edge or both than is given, and one just inside the true gap may be missed. The edges' error also passes into the formation energies of charged states, and of those with a shallow or localised carrier."]}, "run_times": {"this_property": ["Our DFT code, r²SCAN single point (8 atoms, 54 k-points): 5 s on 4 vCPUs (AMD EPYC).", "Our DFT code, HSE06 single point (8 atoms, 54 k-points): 9 s on 16 vCPUs (AMD EPYC).", "Our DFT code, r²SCAN single point with band energies (8 atoms, 108 k-points, bands at 4 k-points): 7 s on 4 vCPUs (AMD EPYC).", "Our DFT code, r²SCAN DFPT Γ-point phonons, permittivity and Born charges with their ground state (8 atoms, 5×5×5 k-mesh, 5×5×5 k-mesh for the density and further k-points of its own for the field's response): 20 s on 16 vCPUs (AMD EPYC).", "pydefect, finite-size charge corrections, 30 runs: 1 to 3 s each on 4 vCPUs (AMD EPYC), summing to 60 s.", "Its runs, timed or not, include those on the perfect crystal, and any on an element, but not those behind its hull of competing phases."]}}